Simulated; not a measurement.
{"formula": "MnTaV2O8", "space_group": "Cmmm", "property": "relaxed structure and formation energy", "method": {"name": "r²SCAN+U (U = 1.7 eV on Mn and 1 eV on V)", "program": "dft", "known_error": "On oxides and halides with a U in our tests, it missed measured formation enthalpies by 0.03 eV per atom and volumes by 1% on average. Its competing phases and elements may have used any of our builds. Put on one zero, their energies agreed within 0.13 meV per atom in nine of ten, but about one magnetic run in fifty ended in another state."}, "notes": ["A learned potential took the relaxation's first steps, and DFT finished it. No distortion of lower symmetry was looked for, except any that an order of spins or orbitals brings, so the crystal may be unstable against one.", "The values with spin–orbit coupling rest on a further run, with no atom moved and the spins started along c. All the others leave it out.", "The hull is built from a list of measured and predicted phases of these elements, in the same method. Most of those were relaxed by a learned potential and then loosely by DFT, which in a few left the potential's cell as it was.", "The energies of the metals with a U, and of O₂, F₂ and Cl₂, each have a shift that is fitted to measured formation enthalpies.", "A label such as O1 counts that element's sites, in the structure's order.", "The formation energy is relative to Mn's fitted energy, bcc Ta, V's fitted energy and O₂'s fitted energy.", "Our list of phases has no other structure of this formula, so none was compared.", "In our tests on oxides, the gap in r²SCAN with a U missed measured ones by 0.5 eV on average, and was about as often too wide as too narrow.", "r²SCAN+U can choose the wrong magnetic order, or give one to a crystal that really has none."], "caution": "Some of these results are doubtful; see the notes after them.", "values": {"formation_energy_eV_per_atom": -2.575, "energy_above_hull_meV_per_atom": 47, "band_gap_eV": 0.41, "gap_is_direct": false, "least_direct_gap_eV": 0.64, "density_g_per_cm3": 6.19, "volume_Å3_per_atom": 10.41, "magnetic_order": "ferromagnetic", "kind_of_order_is_decided_in_this_method": true, "net_moment_μB_per_formula_unit": 6.0, "formation_energy_with_spin_orbit_eV_per_atom": -2.574, "band_gap_with_spin_orbit_eV": 0.42, "dimensions_of_bonding": 3, "is_polar": false, "nearest_neighbours_Å": {"V–O": 1.88, "Mn–O": 1.95, "Ta–O": 1.95}, "neighbours": {"Mn": "6 O (2 at 1.95 and 4 at 2.06 Å) [MnO₆ octahedron, angles 80 to 100°]", "Ta": "6 O (2 at 1.95 and 4 at 1.98 Å) [TaO₆ octahedron, angles 84 to 96°]", "V": "6 O (2 at 1.88, 2 at 1.94 and 2 at 1.99 Å) [VO₆ octahedron, angles 77 to 102°]", "O1": "2 V at 1.94 Å and 1 Mn at 1.95 Å", "O2": "1 Ta at 1.95 Å and 2 V at 1.99 Å", "O3": "1 V at 1.88 Å, 1 Ta at 1.98 Å and 1 Mn at 2.06 Å"}, "shortest_distances_of_other_pairs_Å": {"V–V": 2.97, "Mn–Ta": 3.04, "Mn–V": 3.52, "Ta–V": 3.56}, "lowest_mixture_of_other_formulas": [{"formula": "Mn2V2O7", "space_group": "C2/m", "share_of_atoms": 0.458, "formation_energy_eV_per_atom": -2.33}, {"formula": "TaVO5", "space_group": "Pnma", "share_of_atoms": 0.292, "formation_energy_eV_per_atom": -2.794, "structure_is_from": "the Materials Project"}, {"formula": "TaVO4", "space_group": "I4_1md", "share_of_atoms": 0.25, "formation_energy_eV_per_atom": -2.959, "structure_is_from": "the Materials Project"}], "energy_above_that_mixture_meV_per_atom": 47}, "structure": {"cell": {"a": 6.422, "b": 6.388, "c": 6.09}, "sites": [["Mn", "2a", 0, 0, 0], ["Ta", "2d", 0, 0, 0.5], ["V", "4l", 0, 0.5, 0.2437], ["O", "4i", 0, 0.3053, 0], ["O", "4j", 0, 0.306, 0.5], ["O", "8o", 0.2075, 0, 0.2588]], "relaxed_in": "r²SCAN+U (U = 1.7 eV on Mn and 1 eV on V)", "before_relaxation": {"source": "a calculated one from the Alexandria database", "space_group": "Cmmm", "cell": {"a": 6.597, "b": 6.742, "c": 5.932}, "sites": [["Mn", "2a", 0, 0, 0], ["Ta", "2d", 0, 0, 0.5], ["V", "4l", 0, 0.5, 0.2395], ["O", "4i", 0, 0.3134, 0], ["O", "4j", 0, 0.3026, 0.5], ["O", "8o", 0.1987, 0, 0.2497]]}}, "notes_on_the_results": {"notes": ["Through its 6 O, Mn shares edges with 2 Ta, and corners with 8 V. Through its 6 O, Ta shares edges with 2 Mn, and corners with 8 V. Through its 6 O, V shares edges with 2 V, and corners with 4 Mn and 4 Ta.", "The gap depends on the magnetic order: on the k-points of the final runs in r²SCAN+U, an order with opposed spins at +5.5 meV per Mn or V atom has a gap about 0.5 eV wider than the given order's.", "Occupations of the d shells' natural orbitals, out of 1 for each spin, with U = 1.7 eV on Mn and 1 eV on V: Mn, majority 0.99 × 3, 0.94, 0.53 and minority 0.21, 0.16, 0.07 × 2, 0.04; V, majority 0.95, 0.36, 0.30, 0.29, 0.24 and minority 0.29, 0.28, 0.17, 0.15, 0.08.", "The electrons with a U may settle in several states, and this is the lowest that a search found in this cell.", "The band gap is indirect, from the zone-boundary point k = (0.5, 0.5, 0.5) to Γ. Both edges of the gap belong to the majority spin. The least direct gap within one spin lies at the zone-boundary point k = (0.5, 0.5, 0.5). Here k is in the reciprocal axes of the conventional cell."]}, "run_times": {"relaxation_and_ground_state": ["The learned potential PET-OMat, first guess at the structure, which DFT may not use (12 atoms): 11 s on 4 vCPUs (AMD EPYC).", "r²SCAN+U single point, 13 runs (spin-polarised): from 8 s (12 atoms, 36 k-points, light settings) to 26 s (24 atoms, 75 k-points, light settings) on 4 vCPUs (AMD EPYC), summing to 3.4 min.", "r²SCAN+U single point, 9 runs (spin-polarised): from 10 s (24 atoms, 96 k-points, light settings) to 36 s (48 atoms, 48 k-points, light settings) on 16 vCPUs, summing to 2.9 min.", "r²SCAN+U search for the lowest filling of the orbitals, 2 runs (12 atoms, 32 k-points, spin-polarised, light settings): 8 s to 1.8 min each on 4 vCPUs (AMD EPYC).", "r²SCAN+U relaxation (12 atoms, 288 k-points, spin-polarised, 9 steps): 34 s on 16 vCPUs (AMD EPYC).", "r²SCAN+U single point with band energies (12 atoms, 288 k-points, bands at 154 k-points, spin-polarised): 12 s on 16 vCPUs (AMD EPYC).", "r²SCAN+U single point with band energies, 2 runs (12 atoms, spin-polarised): 13 s (96 k-points, bands at 17 k-points) and 18 s (288 k-points, bands at 9 k-points) on 4 vCPUs (AMD EPYC).", "r²SCAN+U+SOC single point with band energies (12 atoms, 96 k-points, bands at 17 k-points): 16 s on 16 vCPUs (AMD EPYC).", "Together these used 86 vCPU-minutes."]}}